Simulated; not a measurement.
{"series": "Ions by the loss of Cl from CoCl2L (L neutral), in the gas", "what_changes": "the ligand L", "about": "These values are gathered from the members' own records, and the series may have further members that aren't given here. A pair of members is compared in the methods that have both. The methods disagree on it if two put it in opposite orders, each by more than any stated margin, and it's otherwise too close to tell if one is within that margin. Signs are counted likewise. A percentage is null where the mean size is within the margin. Agreement between methods doesn't show that they're right.", "quantities": [{"quantity": "the threshold at 0 K of dissociative attachment, with the electron on what is lost, in eV"}, {"quantity": "the threshold at 0 K of dissociative ionisation, in eV", "methods_and_checks": ["A threshold is the least energy that an electron has to bring for the parts at rest, with no barrier or resonance calculated, and a negative one means that the step gives out energy. Single points in PySCF, in a triple-zeta basis with diffuse functions (quadruple zeta for CCSD(T)), on ωB97X-D3(BJ) structures, with a shared spin–orbit shift and, unless the value is vertical, zero-point energy. A member may never have been made. Each ion has the lowest form that any start reached. Other isomers weren't searched for, and may lie lower. The check that follows covers only the members that are marked as within it. On 16 measured thresholds of dissociative ionisation (of halomethanes, three hydrides and three carbonyls), ωB97M-V is off by a mean of 0.25 eV (2.1%), which passes the limit of 3% that was set beforehand, as do its trends."], "members": [{"member": "e⁻ + CoCl2(C2H4) → CoCl(C2H4)⁺ + Cl + 2 e⁻ (L = C2H4, ethylene)", "ωB97M-V": 11.22, "PBE0-D3(BJ)": 11.14, "r²SCAN-D4": 11.29, "B2GP-PLYP-D3(BJ)": 11.14, "CCSD(T)": 11.24}, {"member": "e⁻ + CoCl2(PH3) → CoCl(PH3)⁺ + Cl + 2 e⁻ (L = PH3, phosphine)", "ωB97M-V": 11.12, "PBE0-D3(BJ)": 11.06, "r²SCAN-D4": 11.27, "B2GP-PLYP-D3(BJ)": 10.98, "CCSD(T)": 11.1}, {"member": "e⁻ + CoCl2(PMe3) → CoCl(PMe3)⁺ + Cl + 2 e⁻ (L = PMe3, trimethylphosphine)", "ωB97M-V": 10.64, "PBE0-D3(BJ)": 10.53, "r²SCAN-D4": 10.71, "B2GP-PLYP-D3(BJ)": 10.5}, {"member": "e⁻ + CoCl2(AsH3) → CoCl(AsH3)⁺ + Cl + 2 e⁻ (L = AsH3, arsine)", "ωB97M-V": 11.14, "PBE0-D3(BJ)": 11.09, "r²SCAN-D4": 11.3, "B2GP-PLYP-D3(BJ)": 11.02, "CCSD(T)": 11.12}, {"member": "e⁻ + CoCl2(NH3) → CoCl(NH3)⁺ + Cl + 2 e⁻ (L = NH3, ammine)", "ωB97M-V": 11.05, "PBE0-D3(BJ)": 10.99, "r²SCAN-D4": 11.15, "B2GP-PLYP-D3(BJ)": 10.95, "CCSD(T)": 11.06}, {"member": "e⁻ + CoCl2(NHMe2) → CoCl(NHMe2)⁺ + Cl + 2 e⁻ (L = NHMe2, dimethylamine)", "ωB97M-V": 10.87, "PBE0-D3(BJ)": 10.79, "r²SCAN-D4": 10.94, "B2GP-PLYP-D3(BJ)": 10.75, "CCSD(T)": 10.86}, {"member": "e⁻ + CoCl2(NMe3) → CoCl(NMe3)⁺ + Cl + 2 e⁻ (L = NMe3, trimethylamine)", "ωB97M-V": 10.79, "PBE0-D3(BJ)": 10.67, "r²SCAN-D4": 10.83, "B2GP-PLYP-D3(BJ)": 10.65}, {"member": "e⁻ + CoCl2(py) → CoCl(py)⁺ + Cl + 2 e⁻ (L = py, pyridine)", "ωB97M-V": 10.67, "PBE0-D3(BJ)": 10.57, "r²SCAN-D4": 10.73, "B2GP-PLYP-D3(BJ)": 10.55}, {"member": "e⁻ + CoCl2(NCMe) → CoCl(NCMe)⁺ + Cl + 2 e⁻ (L = NCMe, acetonitrile)", "ωB97M-V": 10.61, "PBE0-D3(BJ)": 10.54, "r²SCAN-D4": 10.7, "B2GP-PLYP-D3(BJ)": 10.53, "CCSD(T)": 10.64}, {"member": "e⁻ + CoCl2(tmeda) → CoCl(tmeda)⁺ + Cl + 2 e⁻ (L = tmeda, tetramethylethylenediamine)", "ωB97M-V": 9.79, "PBE0-D3(BJ)": 9.71, "r²SCAN-D4": 9.73, "B2GP-PLYP-D3(BJ)": 9.69}, {"member": "e⁻ + CoCl2(OH2) → CoCl(OH2)⁺ + Cl + 2 e⁻ (L = OH2, aqua)", "ωB97M-V": 11.32, "PBE0-D3(BJ)": 11.25, "r²SCAN-D4": 11.38, "B2GP-PLYP-D3(BJ)": 11.24, "CCSD(T)": 11.32}, {"member": "e⁻ + CoCl2(OMe2) → CoCl(OMe2)⁺ + Cl + 2 e⁻ (L = OMe2, dimethyl ether)", "ωB97M-V": 10.99, "PBE0-D3(BJ)": 10.9, "r²SCAN-D4": 10.99, "B2GP-PLYP-D3(BJ)": 10.87, "CCSD(T)": 10.94}, {"member": "e⁻ + CoCl2(thf) → CoCl(thf)⁺ + Cl + 2 e⁻ (L = thf, tetrahydrofuran)", "ωB97M-V": 10.78, "PBE0-D3(BJ)": 10.67, "r²SCAN-D4": 10.78, "B2GP-PLYP-D3(BJ)": 10.66}, {"member": "e⁻ + CoCl2(SMe2) → CoCl(SMe2)⁺ + Cl + 2 e⁻ (L = SMe2, dimethyl sulfide)", "ωB97M-V": 10.94, "PBE0-D3(BJ)": 10.83, "r²SCAN-D4": 10.96, "B2GP-PLYP-D3(BJ)": 10.83, "CCSD(T)": 10.96}], "agreement": {"margin": 0.05, "all methods": {"on_each_member's_sign": {"agree": 14, "disagree": 0}, "on_each_pair's_order": {"agree": 79, "disagree": 0, "too_close_to_tell": 12}}, "PBE0-D3(BJ) against ωB97M-V": {"on_each_member's_sign": {"agree": 14, "disagree": 0}, "on_each_pair's_order": {"agree": 83, "disagree": 0, "too_close_to_tell": 8}, "mean_difference": -0.085, "mean_absolute_difference_as_percent_of_the_mean_size": 0.8, "mean_absolute_difference_in_changes_between_members_as_percent_of_their_mean_size": 6.5}, "r²SCAN-D4 against ωB97M-V": {"on_each_member's_sign": {"agree": 14, "disagree": 0}, "on_each_pair's_order": {"agree": 80, "disagree": 0, "too_close_to_tell": 11}, "mean_difference": 0.0593, "mean_absolute_difference_as_percent_of_the_mean_size": 0.6, "mean_absolute_difference_in_changes_between_members_as_percent_of_their_mean_size": 16.8}, "B2GP-PLYP-D3(BJ) against ωB97M-V": {"on_each_member's_sign": {"agree": 14, "disagree": 0}, "on_each_pair's_order": {"agree": 84, "disagree": 0, "too_close_to_tell": 7}, "mean_difference": -0.112, "mean_absolute_difference_as_percent_of_the_mean_size": 1.0, "mean_absolute_difference_in_changes_between_members_as_percent_of_their_mean_size": 6.2}, "CCSD(T) against ωB97M-V": {"on_each_member's_sign": {"agree": 9, "disagree": 0}, "on_each_pair's_order": {"agree": 33, "disagree": 0}, "mean_difference": -0.00222, "mean_absolute_difference_as_percent_of_the_mean_size": 0.2, "mean_absolute_difference_in_changes_between_members_as_percent_of_their_mean_size": 12.2}}}, {"quantity": "the threshold at 0 K of dissociative attachment, with the electron on what remains, in eV"}]}